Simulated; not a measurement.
{"formula": "CsBC2F8", "space_group": "P2_1/m", "property": "effective masses", "method": {"name": "r²SCAN without spin–orbit coupling or phonons, as the bare bands' conductivity masses, averaged over each edge's carriers at 300 K", "program": "The DFT code and BoltzTraP2 26.3.1", "known_error": "We have no test on bands as narrow as its holes', whose masses depend strongly on the functional, and whose real carriers often hop as small polarons, while in our tests the electrons' masses of 12 semiconductors were 8% off HSE06's."}, "notes": ["A carrier's mass is the harmonic mean over directions.", "The distance to the next band is the least at one k-point, among the states within 0.1 eV of the edge.", "Values are capped at 50 mₑ. A heavier mass is only rough, and the interpolation's noise can make it far too light.", "Coordinates of k are in the reciprocal axes of the conventional cell.", "The remaining notes are on the crystal's structure and ground state.", "The gap of a halide in r²SCAN is typically 25 to 35% too narrow, by our tests."], "structure": {"cell": {"a": 5.966, "b": 7.516, "c": 8.189, "beta": 101.09}, "sites": [["Cs", "2e", 0.0113, 0.25, 0.2248], ["B", "2e", 0.6815, 0.25, 0.799], ["C", "2e", 0.422, 0.25, 0.8366], ["C", "2e", 0.6874, 0.25, 0.5975], ["F", "2e", 0.4253, 0.25, 1.0041], ["F", "2e", 0.4783, 0.25, 0.4949], ["F", "4f", 0.2018, 0.6061, 0.451], ["F", "4f", 0.2062, 0.5971, 0.1268], ["F", "4f", 0.2953, 0.1057, 0.7757]], "relaxed_in": "r²SCAN", "starting_structure": "a measured one from the Crystallography Open Database"}, "values": {"electron_mass_mₑ": 1.1, "electron_masses_by_direction_mₑ": {"at 22° from a": 0.63, "at 7° from [101]": 1.4, "along b": 1.9}, "electron_density_of_states_mass_mₑ": 1.1, "effective_density_of_conduction_states_at_300_K_per_cm3": 3e+19, "conduction_bottom_at": "Γ", "distance_to_the_next_conduction_band_eV": 0.47, "hole_mass_mₑ": 11, "hole_masses_by_direction_mₑ": {"at 2° from a": 4.5, "along b": 25, "at 2° from the normal to the ab plane": "over 50"}, "hole_density_of_states_mass_mₑ": 11, "effective_density_of_valence_states_at_300_K_per_cm3": 9.3e+20, "valence_top_at": "zone-boundary point k = (0.5, 0, −0.5)", "distance_to_the_next_valence_band_eV": 0.0}, "ground_state": {"method": "r²SCAN", "program": "dft", "energy_above_hull_meV_per_atom": 310, "magnetic_order": "none"}, "notes_on_the_results": {"notes": ["Holes, whose edge lies at the zone-boundary point k = (0.5, 0, −0.5): 4.47 mₑ at 2° from a, 25.4 along b and 100 at 2° from the normal to the ab plane, with a harmonic mean of 11.0. Their density-of-states mass, with all bands and valleys, is 11.1 mₑ. At the edge's own wavevector, the next band lies 0.08 eV lower. Among the states within 0.1 eV of the edge, that vertical distance falls to zero."]}, "run_times": {"this_property": ["r²SCAN single point with band energies, 5 runs (24 atoms, 30 k-points): from 11 s (bands at 50 k-points) to 32 s (bands at 320 k-points) on 16 vCPUs (AMD EPYC), summing to 1.8 min.", "BoltzTraP2, band interpolation and Boltzmann transport (24 atoms, 4 bands, 560 irreducible k-points): 4 s on 4 vCPUs (AMD EPYC).", "Together these used 28 vCPU-minutes."]}}